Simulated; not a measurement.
{"formula": "V4AuGaN2", "space_group": "P-6m2", "property": "Bader charges", "method": {"name": "r²SCAN, with Bader's analysis of the density", "program": "our DFT code", "known_error": "In our tests on over 100 crystals, our DFT code's and VASP's mean charges of an element differed by 0.01 e in the median, and by about 0.3 e at most, in perchlorates, where our DFT code's match a calculation with all the electrons."}, "notes": ["Sites are numbered by element in the order of the structure's list, and are given only where an element's atoms differ by 0.05 e or more.", "A Bader charge is not an oxidation state: in a salt it's usually smaller, and in an alloy it also counts how the atoms share the space.", "Our own script averages the atoms' charges, and gives any maximum of the density on a bond between two like atoms of a non-metal or metalloid to those atoms.", "Electrons between the atoms, as in an electride, count as an atom's unless the density has a maximum there.", "The values leave out spin–orbit coupling.", "The remaining notes are on the crystal's structure and ground state.", "r²SCAN can give a metal moments that are too large, or that the real one lacks, and can choose the wrong order."], "structure": {"cell": {"a": 2.946, "c": 12.829}, "sites": [["V", "2g", 0, 0, 0.3363], ["V", "2h", "1/3", "2/3", 0.1741], ["Au", "1a", 0, 0, 0], ["Ga", "1d", "1/3", "2/3", 0.5], ["N", "2i", "2/3", "1/3", 0.2539]], "relaxed_in": "r²SCAN", "starting_structure": "a calculated one from the Open Quantum Materials Database"}, "values": {"mean_charges_e": {"V": 1.28, "Au": -0.92, "Ga": -0.69, "N": -1.76}, "charges_of_unlike_sites_e": {"V1": 1.21, "V2": 1.36}, "mean_basin_volumes_Å3": {"V": 9.4, "Au": 20.9, "Ga": 18.3, "N": 9.8}}, "ground_state": {"method": "r²SCAN", "program": "our DFT code", "energy_above_hull_meV_per_atom": 74, "magnetic_order": "ferrimagnetic", "kind_of_order_is_decided_in_this_method": false}, "run_times": {"this_property": ["Our DFT code, r²SCAN single point with Bader charges (8 atoms, 1,156 k-points, spin-polarised): 3.6 min on 4 vCPUs (Intel Xeon)."]}}